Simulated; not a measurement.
{"formula": "Mg(IO3)Cl", "space_group": "Cmce", "property": "relaxed structure and formation energy", "method": {"name": "r²SCAN+rVV10", "program": "our DFT code", "known_error": "On layered crystals in our tests, it missed measured formation enthalpies by 0.08 eV per atom and volumes by 1.9% on average. Its competing phases and elements may have used any of our builds. Put on one zero, their energies agreed within 0.13 meV per atom in nine of ten, but about one magnetic run in fifty ended in another state."}, "notes": ["A learned potential took the relaxation's first steps, and DFT finished it. No distortion of lower symmetry was looked for, except any that an order of spins or orbitals brings, so the crystal may be unstable against one.", "The values with spin–orbit coupling rest on a further run, with no atom moved. All the others leave it out. In our tests on six compounds, our DFT code and VASP differed by 0.01 eV per atom on average in the coupling's effect on the formation energy.", "The hull is built from a list of measured and predicted phases of these elements, in the same method. Most of those were relaxed by a learned potential and then loosely by DFT, which in a few left the potential's cell as it was.", "A label such as O1 counts that element's sites, in the structure's order.", "Our list of phases has no other structure of this formula, so none was compared.", "The gap in r²SCAN+rVV10 is typically 20 to 30% too narrow, by our tests."], "values": {"formation_energy_eV_per_atom": -1.369, "energy_above_hull_meV_per_atom": 0, "cohesive_energy_eV_per_atom": 3.56, "band_gap_eV": 3.57, "gap_is_direct": false, "least_direct_gap_eV": 3.61, "density_g_per_cm3": 4.27, "volume_Å3_per_atom": 15.2, "magnetic_order": "none", "formation_energy_with_spin_orbit_eV_per_atom": -1.357, "band_gap_with_spin_orbit_eV": 3.51, "least_direct_gap_with_spin_orbit_eV": 3.55, "dimensions_of_bonding": 2, "is_polar": false, "nearest_neighbours_Å": {"I–O": 1.83, "Mg–O": 2.07, "Mg–Cl": 2.49}, "neighbours": {"Mg": "4 O (2 at 2.07 and 2 at 2.14 Å) and 2 Cl at 2.49 Å [MgO₄Cl₂ octahedron, angles 79 to 110°]", "I": "3 O (2 at 1.83 and 1 at 1.85 Å) [IO₃ trigonal pyramid]", "Cl": "2 Mg at 2.49 Å (89° apart)", "O1": "1 I at 1.85 Å and 2 Mg at 2.14 Å", "O2": "1 I at 1.83 Å and 1 Mg at 2.07 Å"}, "shortest_distances_of_other_pairs_Å": {"Mg–Mg": 3.48}, "lowest_mixture_of_other_formulas": [{"formula": "Mg(IO3)2", "space_group": "P2_1", "share_of_atoms": 0.75, "formation_energy_eV_per_atom": -1.037, "structure_is_from": "the Materials Project"}, {"formula": "MgCl2", "space_group": "R-3m", "share_of_atoms": 0.25, "formation_energy_eV_per_atom": -2.229, "structure_is_from": "the Materials Project"}], "energy_above_that_mixture_meV_per_atom": -33}, "structure": {"cell": {"a": 6.961, "b": 15.548, "c": 6.742}, "sites": [["Mg", "8e", 0.25, 0.0982, 0.25], ["I", "8f", 0, 0.0975, 0.73], ["Cl", "8f", 0, 0.2083, 0.1805], ["O", "8f", 0, 0.0193, 0.2216], ["O", "16g", 0.1994, 0.0962, 0.553]], "relaxed_in": "r²SCAN+rVV10", "before_relaxation": {"source": "a guess, made by putting other elements into another crystal's structure, and relaxing or resizing it with learned potentials", "space_group": "Cmce", "cell": {"a": 6.959, "b": 15.763, "c": 6.807}, "sites": [["Mg", "8e", 0.25, 0.0992, 0.25], ["I", "8f", 0, 0.0953, 0.7293], ["Cl", "8f", 0, 0.2078, 0.1852], ["O", "8f", 0, 0.0207, 0.221], ["O", "16g", 0.2013, 0.0945, 0.5529]]}}, "notes_on_the_results": {"notes": ["Through its 2 Cl and 4 O, Mg shares edges with 2 Mg, and corners with 4 I. Through its 3 O, I shares corners with 4 Mg.", "The strongest bonds, judged by their lengths, form layers, and the shortest contact between those is I–Cl at 3.04 Å.", "The formation energy is relative to hcp Mg, solid I₂, Cl₂ molecules and O₂ molecules.", "The relaxed crystal is itself among the listed phases, one built by analogy with a form of CdIClO₃.", "No moments survive from a start with parallel spins.", "The band gap is indirect, from the zone-boundary point k = (0, 1, 0) to Γ. The least direct gap lies at Γ. Here k is in the reciprocal axes of the conventional cell."]}, "run_times": {"relaxation_and_ground_state": ["The learned potential PET-MAD, first guess at the structure, which DFT may not use (24 atoms): 8 s on 4 vCPUs (AMD EPYC).", "Our DFT code, r²SCAN+rVV10 single point (24 atoms, 36 k-points, spin-polarised): 10 s on 16 vCPUs (AMD EPYC).", "Our DFT code, r²SCAN+rVV10 single point (24 atoms, 16 k-points): 23 s on 4 vCPUs (Intel Xeon).", "Our DFT code, r²SCAN+rVV10 relaxation, 2 runs (24 atoms): 15 s (120 k-points, 2 steps) and 27 s (36 k-points, 10 steps) on 16 vCPUs (Intel Xeon).", "Our DFT code, r²SCAN+rVV10 single point with band energies, 2 runs (24 atoms, 36 k-points): 10 s (bands at 15 k-points) and 14 s (bands at 51 k-points) on 16 vCPUs (Intel Xeon).", "Our DFT code, r²SCAN+rVV10 single point with band energies (24 atoms, 36 k-points, bands at 7 k-points): 38 s on 4 vCPUs (Intel Xeon).", "Our DFT code, r²SCAN+rVV10+SOC single point with band energies (24 atoms, 16 k-points, bands at 11 k-points): 25 s on 16 vCPUs (Intel Xeon).", "Together these used 32 vCPU-minutes."]}}